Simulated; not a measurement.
{"reaction": "LaH3 + NH3 → LaH2(NH2) + H2", "what": "Exchange of H in lanthanum trihydride with NH3, in the gas", "ligands": {"NH2": "amido"}, "about": "Each species is calculated as one uncharged molecule in vacuum, in its lowest form found, whatever its form in a real solid, liquid or vapour. Molecules are chosen to fill series, and some have never been made.", "series": ["Exchange of H in MH3 with NH3, in the gas", "Exchange of X in LaX3 with NH3, in the gas"], "method": {"program": "The DFT code, in Gaussian basis sets, with all electrons and scalar relativity (X2C).", "structures": "Shapes, conformers and spins were searched with the learned potential OrbMol-v2. The lowest few of each spin were then relaxed in PBE0-D3(BJ), which also gave the harmonic vibrations. That used x2c-TZVPPall on C and H, and the energies' basis on other atoms.", "energies": "Single points on those structures, each with a search for lower electronic states, in x2c-TZVPPall (quadruple zeta from K on) with added diffuse functions, and with no counterpoise correction. Open shells are unrestricted, and so is a singlet where that lowers it. Each species has the spin that is lowest in ωB97M-V, which is the main method. ωB97M(2) is a double hybrid.", "CCSD(T)": "On restricted Hartree–Fock orbitals, in x2c-TZVPPall, plus MP2's change on going to x2c-QZVPPall with added diffuse functions. Hf to Hg instead have cc-pwCVTZ-PP and cc-pwCVQZ-PP, with core potentials. The valence is correlated, with any shells just under it, and the rest is frozen. It isn't extrapolated to a complete basis.", "thermal_terms": "An ideal gas at 1 bar, of rigid rotors with PBE0-D3(BJ)'s unscaled harmonic vibrations. The entropy of modes under about 100 cm⁻¹ is damped by Grimme's formula. Only one conformer counts, so entropies and free energies of floppy molecules are rough. All the methods share these terms, and the spin–orbit shift.", "charges_and_bond_orders": "Intrinsic charges and spin populations come from the DFT code's own form of intrinsic atomic orbitals, and bond orders are Wiberg–Mayer indices in similar orbitals.", "spin_orbit_coupling": "Its shift is that of self-consistent two-component PBE0, in a triple-zeta basis with spin–orbit core potentials on heavy atoms. A light degenerate radical has its first-order lowering instead, and a free F, Cl or Br atom has its hydride's shift plus that lowering (an atom's from the DFT code's built-in PBE atom)."}, "check_against_measurements": "This reaction counts as unchecked, as the check had too few cases like it. On 30 measured exchange enthalpies (nearly all the mean, per ligand, of replacing all of a centre's halides, methyls or hydrides with HF or water), ωB97M-V is off by a mean of 5 kJ/mol (11%), and passes the marks that were set beforehand.", "check_of_the_search": "Of 139 random reactions that were searched again, with 2.5 times the effort and other random starts, 0 of 263 species and 2 of 32 saddles came out over 4 kJ/mol lower. The largest fall in a barrier was 41 kJ/mol (13%). The reaction enthalpies moved by a mean of 0.1 kJ/mol (0.04%). That leaves out 1 whose repeat hadn't ended.", "products_less_reactants": {"enthalpy_at_298_K_kJ_per_mol": {"ωB97M-V": -105.8, "PBE0-D3(BJ)": -103.0, "r²SCAN-D4": -111.5, "ωB97M(2)": -108.5, "CCSD(T)": -107.0}, "agreement": "The 5 values agree on its sign. They span 9 kJ/mol, or 8% of ωB97M-V's.", "its_parts_kJ_per_mol": {"ωB97M-V electronic energy": -95.6, "spin–orbit shift": 0.0, "PBE0-D3(BJ) zero-point energy": -12.9, "heating to 298 K": 2.8}, "PBE0-D3(BJ)_entropy_at_298_K_J_per_mol_K": -9, "ωB97M-V_Gibbs_energy_at_1_bar_kJ_per_mol": {"298 K": -103, "500 K": -102, "700 K": -103}, "D3(BJ)_dispersion's_part_of_PBE0's_value_kJ_per_mol": -2.2}, "barrier": {"path": "One step, in the reactant's spin, in which one molecule of the co-reactant binds to the centre, and passes a hydrogen to the leaving ligand's donor atom. No other mechanism was searched, and one may be faster. Any complex of the two reactants isn't calculated here. Where a Lewis acid meets a base such as NH3 or H2O, the barrier from their complex can be higher by 100 kJ/mol or more.", "search": "It's the lowest found in 16 tries with the learned potential OrbMol-v2, refined in PBE0-D3(BJ). It was followed downhill to both sides in PBE0-D3(BJ) too.", "check_against_measurements": "This kind of step is unchecked, as the check had no such case. A check on 9 measured activation energies (of β-hydride elimination from alkyls of B, Al and Ga, and of the decay of SiH4, Si2H6 and GeH4) missed its marks, as only 5 gave a saddle in PBE0. With ωB97M-V added for such saddles, 9 of the same cases give one, and ωB97M-V is off by a mean of 10 kJ/mol (6.3%), and most on Si2H6, whose saddle lies under its products. Its changes between like molecules are 83% off, and too few are clear for a verdict.", "notes": ["The saddle lies below the separate reactants, which first bind to each other."], "from_the_separate_reactants_to_the_saddle_without_tunnelling": {"enthalpy_at_298_K_kJ_per_mol": {"ωB97M-V": -59.3, "PBE0-D3(BJ)": -70.9, "r²SCAN-D4": -76.8, "ωB97M(2)": -61.9, "CCSD(T)": -59.7}, "agreement": "The 5 values agree on its sign. They span 17 kJ/mol, or 29% of ωB97M-V's.", "its_parts_kJ_per_mol": {"ωB97M-V electronic energy": -53.1, "spin–orbit shift": 0.1, "PBE0-D3(BJ) zero-point energy": -0.7, "heating to 298 K": -5.6}, "PBE0-D3(BJ)_entropy_at_298_K_J_per_mol_K": -136, "ωB97M-V_Gibbs_energy_at_1_bar_kJ_per_mol": {"298 K": -19, "500 K": 9, "700 K": 35}, "D3(BJ)_dispersion's_part_of_PBE0's_value_kJ_per_mol": -5.5}, "saddle_in_PBE0-D3(BJ)": {"imaginary_wavenumber_cm⁻¹": 1106, "breaking": [{"bond": "N–H", "length_Å": 1.365, "order": 0.38}, {"bond": "La–H", "length_Å": 2.312, "order": 0.37}], "forming": [{"bond": "H–H", "length_Å": 1.024, "order": 0.44}, {"bond": "La–N", "length_Å": 2.387, "order": 0.72}], "moving_hydrogen's_intrinsic_charge_e": 0.18, "centre's_intrinsic_charge_e": 1.04, "atoms_Å": "La 0.000 0.000 0.000; H -0.148 -0.109 -2.305; H 1.920 -0.067 0.876; H -1.604 -0.771 1.136; N -0.486 1.966 -1.264; H -0.326 0.871 -2.065; H -1.408 2.334 -1.470; H 0.187 2.652 -1.588"}}, "rates": {"method": "Transition-state theory for this one path, with no tunnelling or recrossing, for a free precursor molecule in 100 Pa of the co-reactant. It's capped where the step or its reverse would outrun the collisions of hard spheres 5 Å across. Where the two bind by over about 90 kJ/mol, most of the precursor can be held as their complex, and reacts more slowly than this. It's the forward rate alone, in the high-pressure limit, so a small molecule at a reactor's pressure can be far slower, and a surface far faster. The rates aren't checked against measurements, and an error of 10 kJ/mol changes one 8-fold at 300 °C. The methods share their entropies, whose error can be tenfold too, and isn't in the spread.", "200 °C": "In every method it's at the cap that the reactants' meeting sets, 10^7.0 per s, so the energies don't limit it.", "300 °C": "In every method it's at the cap that the reactants' meeting sets, 10^6.9 per s, so the energies don't limit it.", "400 °C": "In every method it's at the cap that the reactants' meeting sets, 10^6.9 per s, so the energies don't limit it."}, "species": [{"species": "LaH3", "name": "lanthanum trihydride", "formula": "H3La", "spin": "singlet", "starts_relaxed": {"by the learned potential": 16, "by DFT, until clearly higher": 3}, "in_PBE0-D3(BJ)": {"bonds_to_the_centre": [{"ligand": "H", "count": 3, "distances_Å": {"La–H": 2.088}, "bond_order": 0.9, "relaxed_force_constant_N_per_m": 107, "ligand's_intrinsic_charge_e": -0.34}], "angles_degrees": {"H–La–H": [112]}, "centre's_charge_e": {"intrinsic": 1.02, "Bader": 1.9}, "dipole_moment_D": 4.4, "highest_filled_level_eV": -6.7, "orbital_gap_eV": 4.85, "zero_point_energy_kJ_per_mol": 32.3, "entropy_at_298_K_J_per_mol_K": 248, "strongest_harmonic_infrared_bands_[cm⁻¹,km/mol]": [[304, 508], [516, 246], [1326, 2284], [1412, 116]], "atoms_Å": "La 0.000 0.000 0.000; H -0.195 -0.584 -1.995; H 1.987 0.389 0.509; H -0.886 -1.373 1.300"}}, {"species": "NH3", "name": "ammonia", "formula": "H3N", "smiles": "N", "spin": "singlet"}, {"species": "LaH2(NH2)", "name": "amidodihydridolanthanum", "formula": "H4LaN", "spin": "singlet", "starts_relaxed": {"by the learned potential": 24, "by DFT, until clearly higher": 3}, "in_PBE0-D3(BJ)": {"bonds_to_the_centre": [{"ligand": "H", "count": 2, "distances_Å": {"La–H": 2.123}, "bond_order": 0.86, "relaxed_force_constant_N_per_m": 98, "ligand's_intrinsic_charge_e": -0.37}, {"ligand": "NH2", "count": 1, "distances_Å": {"La–N": 2.217}, "bond_order": 1.17, "relaxed_force_constant_N_per_m": 216, "ligand's_intrinsic_charge_e": -0.33}], "angles_degrees": {"H–La–H": [117], "H–La–N": [113, 114]}, "centre's_charge_e": {"intrinsic": 1.08, "Bader": 1.96}, "dipole_moment_D": 3.82, "highest_filled_level_eV": -6.21, "orbital_gap_eV": 4.69, "zero_point_energy_kJ_per_mol": 83.6, "entropy_at_298_K_J_per_mol_K": 301, "strongest_harmonic_infrared_bands_[cm⁻¹,km/mol]": [[181, 438], [496, 200], [552, 387], [1278, 1202], [1335, 450]], "atoms_Å": "La 0.000 0.000 0.000; H -0.519 -2.051 -0.176; H -0.302 1.213 -1.715; N -0.711 0.937 1.879; H -0.913 1.922 2.019; H -1.015 0.455 2.718"}}, {"species": "H2", "name": "hydrogen", "formula": "H2", "smiles": "[H][H]", "spin": "singlet"}], "run_times": ["search over shapes, conformers and spins, with the learned potential OrbMol-v2, 4 runs (2 to 6 atoms): 10 to 35 s each on 4 vCPUs (AMD EPYC).", "PBE0-D3(BJ) relaxations and vibrations, in the DFT code, 4 runs (2 to 6 atoms): 3 to 192 s each on 4 vCPUs (AMD EPYC).", "single points in four functionals, with PBE0's charges and bond orders, in the DFT code, 5 runs (2 to 8 atoms): 10 to 98 s each on 4 vCPUs (AMD EPYC).", "PBE0 single points without and with spin–orbit coupling, in the DFT code, 5 runs (2 to 8 atoms): 3 to 10 s each on 4 vCPUs (AMD EPYC).", "CCSD(T) in a triple-zeta basis, and MP2 in a quadruple-zeta one, in the DFT code, 3 runs (4 to 8 atoms): 12 to 31 s each on 8 vCPUs (AMD EPYC).", "CCSD(T) in a triple-zeta basis, and MP2 in a quadruple-zeta one, in the DFT code, 2 runs (2 to 4 atoms): 3 s each on 4 vCPUs (AMD EPYC).", "search for the saddle point, with the learned potential OrbMol-v2 (8 atoms): 101 s on 4 vCPUs (AMD EPYC).", "PBE0-D3(BJ) saddle search and vibrations, in the DFT code (8 atoms): 265 s on 4 vCPUs (AMD EPYC)."]}